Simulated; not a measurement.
{"formula": "BaSnS2", "space_group": "P2_1/c", "property": "Seebeck coefficient against doping and temperature", "of": {"carriers": "holes"}, "method": {"name": "Boltzmann equation at a constant relaxation time, on r²SCAN's bands with spin–orbit coupling and without rVV10", "program": "The DFT code and BoltzTraP2 26.3.1", "known_error": "In our only tests with gaps over 1 eV in r²SCAN, on three oxides and TiCoSb, whose gaps reach 2.2 eV, it fell short of all 14 measured coefficients, typically by a third. Our checks add no k-points between the lines that a note describes, so a value can occasionally be off by several times what they show, above all where many bands cross near an edge, as in a supercell."}, "notes": ["Each mass is that of one parabolic band with as many holes and the same conductivity or Seebeck coefficient.", "The values without an axis are for grains of all orientations side by side. In so low a symmetry the axes are the conductivity's principal ones, which are found anew at each doping and temperature.", "While one sign of carrier conducts, the coefficient depends on how the relaxation time changes with energy, and not on its length. The second set of values has scattering in proportion to the density of states, which in doped crystals missed measurements by more, nearly always falling short, and sometimes had the wrong sign.", "Doping only moves the Fermi level in the static crystal's bands, which is crude at 10²¹ per cm³. Phonon drag and polarons are left out, and whether the crystal can be so doped or so heated isn't calculated.", "The remaining notes are on the crystal's structure and ground state.", "The gap in r²SCAN+rVV10 is typically 20 to 30% too narrow, by our tests."], "values": {"net_doping_per_cm3": [1e+18, 1e+19, 1e+20, 1e+21], "seebeck_coefficient_microvolt_per_K": {"300 K": [478, 284, 124, 53], "600 K": [604, 407, 225, 88], "900 K": [675, 477, 285, 117]}, "seebeck_coefficient_with_scattering_by_density_of_states_microvolt_per_K": {"300 K": [414, 221, 54, 15], "600 K": [511, 314, 128, 18], "900 K": [579, 381, 189, 39]}, "seebeck_coefficient_by_axis_microvolt_per_K": {"best conducting": {"300 K": [480, 287, 133, 54], "600 K": [616, 420, 239, 93], "900 K": [687, 489, 297, 124]}, "second": {"300 K": [484, 290, 131, 57], "600 K": [612, 416, 233, 89], "900 K": [679, 481, 288, 114]}, "third": {"300 K": [467, 272, 100, 34], "600 K": [567, 370, 184, 67], "900 K": [638, 441, 250, 102]}}, "conductivity_over_relaxation_time_1e18_per_ohm_m_s": {"300 K": [0.046, 0.45, 3.9, 24], "600 K": [0.034, 0.34, 3.1, 21], "900 K": [0.025, 0.25, 2.4, 17]}, "conductivity_over_relaxation_time_by_axis_1e18_per_ohm_m_s": {"best conducting": {"300 K": [0.052, 0.51, 4.5, 33], "600 K": [0.041, 0.4, 3.8, 29], "900 K": [0.032, 0.32, 3.1, 24]}, "second": {"300 K": [0.049, 0.48, 4.3, 29], "600 K": [0.038, 0.38, 3.6, 26], "900 K": [0.029, 0.29, 2.8, 21]}, "third": {"300 K": [0.038, 0.37, 3.0, 9.0], "600 K": [0.023, 0.23, 1.9, 8.3], "900 K": [0.014, 0.14, 1.3, 7.3]}}, "undoped_seebeck_coefficient_microvolt_per_K": {"900 K": -226}, "undoped_seebeck_coefficient_with_scattering_by_density_of_states_microvolt_per_K": {"900 K": -142}, "undoped_seebeck_coefficient_by_axis_microvolt_per_K": {"best conducting": {"900 K": -435}, "second": {"900 K": -399}, "third": {"900 K": 400}}, "undoped_conductivity_over_relaxation_time_1e18_per_ohm_m_s": {"900 K": 2.5e-05}, "undoped_conductivity_over_relaxation_time_by_axis_1e18_per_ohm_m_s": {"best conducting": {"900 K": 3.6e-05}, "second": {"900 K": 2.1e-05}, "third": {"900 K": 1.8e-05}}, "undoped_carriers_of_each_sign_per_cm3": {"900 K": 410000000000000.0}, "fermi_level_below_the_valence_band_top_eV": {"300 K": [-0.08, -0.02, 0.07, 0.23], "600 K": [-0.23, -0.11, 0.02, 0.21], "900 K": [-0.41, -0.24, -0.05, 0.18]}, "conductivity_mass_in_electron_masses": {"300 K": [0.61, 0.62, 0.72, 1.2], "600 K": [0.83, 0.84, 0.91, 1.4], "900 K": [1.1, 1.1, 1.2, 1.6]}, "seebeck_mass_in_electron_masses": {"300 K": [0.89, 0.9, 1.0, 1.8], "600 K": [1.2, 1.2, 1.3, 1.6], "900 K": [1.4, 1.4, 1.4, 1.5]}, "highest_power_factor_over_relaxation_time_1e10_W_per_m_K2_s": {"300 K": 8.3, "600 K": 20, "900 K": 28}, "doping_at_that_power_factor_per_cm3": {"300 K": 5e+20, "600 K": 4e+20, "900 K": 5e+20}, "seebeck_coefficient_at_that_power_factor_microvolt_per_K": {"300 K": 75, "600 K": 136, "900 K": 167}, "with_a_coefficient_of_at_least_100_microvolt_per_K": {"highest_power_factor_over_relaxation_time_1e10_W_per_m_K2_s": {"300 K": 6.5}, "doping_at_that_power_factor_per_cm3": {"300 K": 2e+20}, "seebeck_coefficient_at_that_power_factor_microvolt_per_K": {"300 K": 100}}, "gap_of_these_bands_eV": 2.03}, "structure": {"cell": {"a": 6.102, "b": 12.155, "c": 6.262, "beta": 97.26}, "sites": [["Ba", "4e", 0.063, 0.1188, 0.2594], ["Sn", "4e", 0.4527, 0.6317, 0.6979], ["S", "4e", 0.1311, 0.125, 0.7669], ["S", "4e", 0.4221, 0.6605, 0.1061]], "relaxed_in": "r²SCAN+rVV10", "starting_structure": "a measured one from the Crystallography Open Database"}, "ground_state": {"method": "r²SCAN+rVV10", "program": "dft", "energy_above_hull_meV_per_atom": 0, "magnetic_order": "none"}, "notes_on_the_results": {"notes": ["The bands have a gap of 2.03 eV, against a gap of 2.05 eV without spin–orbit coupling.", "The sums count the calculated bands' states within 1.2 eV of the band edges, with BoltzTraP2's limit on the Fermi function's argument (fd._FD_XMAX) set to 60. For the second set, our script finds the mean squared velocity at each energy in bins of 0.005 meV, on up to eight randomly shifted k-meshes.", "BoltzTraP2 interpolated the bands from 1,629 k-points that symmetry leaves distinct, and misses further points near the edges by about 1 meV. The crystal's lattice planes lie up to 12.2 Å apart, so each k-point near a band edge was put on a line of 16 across the zone, at right angles to those planes. As a check, the sums were repeated with lines of half as many, and with a Fourier series that is smoother from one line to the next, each time with other random shifts. That changes the given tables of Seebeck coefficients and conductivities by 1% or less, with a coefficient's size taken as at least 86 μV/K and at most 500.", "The undoped values hang on the gap, and the coefficient above all on the assumption that electrons and holes have the same relaxation time. At 900 K they hold only for a perfect crystal, since a real one's defects can outnumber so few carriers. At 300 and 600 K so few carriers cross the gap that they aren't given.", "The highest power factor is sought among the dopings of 10¹⁷ to 10²¹ per cm³ that give the coefficient the carriers' own sign, and leave the Fermi level within 0.5 eV of the gap. At 300 K its coefficient is under 100 μV/K in size, so the carriers' own conduction of heat would leave a poor thermoelectric."]}, "run_times": {"this_property": ["r²SCAN single point (16 atoms, 20 k-points): 9 s on 4 vCPUs (AMD EPYC).", "r²SCAN single point (16 atoms, 84 k-points): 9 s on 16 vCPUs (AMD EPYC).", "r²SCAN single point with band energies, 3 runs (16 atoms, 20 k-points): from 9 s (bands at 33 k-points) to 11 s (bands at 64 k-points) on 16 vCPUs (AMD EPYC), summing to 30 s.", "r²SCAN single point with band energies (16 atoms, 20 k-points, bands at 11 k-points): 15 s on 4 vCPUs (AMD EPYC).", "r²SCAN+SOC single point with band energies, 9 runs (16 atoms, 20 k-points): from 44 s (bands at 33 k-points) to 5.2 min (bands at 216 k-points) on 16 vCPUs, summing to 31 min.", "BoltzTraP2, band interpolation and Boltzmann transport, 3 runs (16 atoms, 14 bands): from 14 s (846 irreducible k-points) to 31 s (1,629 irreducible k-points) on 4 vCPUs (AMD EPYC), summing to 71 s.", "Together these used 8.4 vCPU-hours."]}}